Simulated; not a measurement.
{"formula": "MgZr6Sb2", "space_group": "P-62m", "property": "optical response and colour of a metal", "method": {"name": "r²SCAN", "program": "dft", "known_error": "In our tests on 21 metals, its reflectance near 633 nm missed the measured one by 4 percentage points in the median, but by 19 to 28 in copper, TiN and AuAl₂, and in an earlier test by 38 in VN."}, "notes": ["The spectrum is that of independent particles, without local fields or spin–orbit coupling. The free electrons' damping isn't calculated, but taken as 0.1 eV. The transitions between bands are smeared by 0.1 eV, and their lifetimes, which would smooth peaks and dips, are left out.", "A reflectance is a flat surface's at normal incidence, and the colour is that of its mirror reflection in daylight. They and ε are means over polarisations. The film is free-standing and has that mean ε, and the sunlight is AM1.5G. The sphere is far smaller than the wavelength, and a value for a range is a mean over photon energy. The dip is the lowest clear local minimum from 390 to 750 nm, and its place is only rough.", "The lowest plasmon is taken as the first energy at which ε₁ rises through zero with an ε₂ under 2, or under 5 if that zero is sharp. The strongest peak of energy loss can lie far higher. Over 8 eV ε₁ often grazes zero, so the plasmon can be many eV wide, and another zero could have counted. Its energy hasn't been tested against measurement."], "structure": {"cell": {"a": 7.75, "c": 3.931}, "sites": [["Mg", "1a", 0, 0, 0], ["Zr", "3f", 0.4092, 0, 0], ["Zr", "3g", 0.7492, 0, 0.5], ["Sb", "2d", "1/3", "2/3", 0.5]], "relaxed_in": "r²SCAN", "starting_structure": "a calculated one from the Alexandria database"}, "values": {"unscreened_plasma_energy_of_free_electrons_eV": 2.49, "least_unscreened_plasma_energy_over_polarisations_eV": 1.88, "polarisation_of_plasmon_and_onset": "along c", "lowest_plasmon_eV": 16.09, "interband_onset_eV": null, "reflectance_percent": {"450 nm": 45, "550 nm": 52, "633 nm": 53, "650 nm": 54}, "permittivity_at_633_nm": {"ε1": 0.22, "ε2": 20}, "dip_in_reflectance": {"wavelength_nm": 390, "reflectance_percent": 40}, "interband_ε2": {"0.5 eV": 32, "0.75 eV": 26, "1 eV": 33, "1.25 eV": 32, "1.5 eV": 29, "2 eV": 19, "3 eV": 11, "5 eV": 8.2}, "colour_CIELAB": {"L*": 77, "a*": 0, "b*": 6, "C*": 6}, "sunlight_absorbed_by_an_opaque_piece_percent": 46, "daylight_through_a_10_nm_film_percent": 26, "width_of_hyperbolic_range_eV": 0.0, "absorption_of_a_small_sphere_in_water_um2_per_um3": {"400 to 700 nm": 16, "700 to 1350 nm": 4.3}, "mean_interband_ε2_from_800_to_2500_nm": 30}, "ground_state": {"method": "r²SCAN", "program": "dft", "energy_above_hull_meV_per_atom": 94, "magnetic_order": "none"}, "notes_on_the_results": {"notes": ["The free electrons' plasma energy is 2.49 eV (1.9 across c and 3.4 along c). The plasmon is given for light polarised along c, where the crystal conducts best. That polarisation's ε₁ first rises through zero at 0.63 eV, but with an ε₂ of 19 that is too damped to count as a plasmon. The lowest zero that is sharp, or has little loss, is the plasmon at 16.09 eV.", "Up to 8 eV, the mean ε₂ of the transitions between bands has local peaks of 37 at 1.1 eV and 15 at 3.9 eV. For light polarised along c, the ε₂ of the transitions between bands is already over 1 at 0.3 eV, the lowest energy that is looked at, so no onset is given. A clear window, in which it stays under 1 just above the plasmon, is looked for only where the plasmon lies under 5 eV.", "At 633 nm, by axis, ε is 0.45 + 19i across c and −0.25 + 20i along c.", "Between 0.5 and 5 eV, a small sphere of it in water absorbs with its most prominent peak at 4.60 eV, where its cross-section for each volume is 65 μm² per μm³ and ε is −1.4 + 6.7i for the polarisation that absorbs most. The sphere's plasmon needs ε₁ near −3.5 and a small ε₂.", "From 6.18 eV to 6.89 eV, ε₁ is negative for one polarisation and positive for another, and that is the widest of several such stretches. But to count as hyperbolic it has to be larger in size than ε₂ in both, and no such range is 0.05 eV wide. Within that stretch it comes nearest at 6.48 eV, where ε is 0.73 + 7.0i across c and −2.3 + 7.4i along c."]}, "run_times": {"this_property": ["r²SCAN single point with independent-particle optics (9 atoms, 396 k-points, 145 bands, k·p interpolation between the k-points): 2.8 min on 4 vCPUs (Intel Xeon)."]}}